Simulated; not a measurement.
{"molecule": "FeBr2(CO)", "what": "How dibromo(carbonyl)iron ionises, takes up an electron and breaks into ions, in the gas", "formula": "CBr2FeO", "ligands": {"CO": "carbonyl"}, "about": "Each species is calculated as one molecule in vacuum, in its lowest form found. Molecules are chosen to fill series, and some have never been made.", "series": ["The ions of MBr2(CO), in the gas", "The ions of Fe(CO)X2, in the gas", "The ions of FeBrₙ(CO), in the gas", "The ions of FeBr2(CO)ₙ, in the gas", "Ions by the loss of Br from MBr2(CO), in the gas", "Ions by the loss of X from Fe(CO)X2, in the gas", "Ions by the loss of Br from FeBr2(CO)ₙ, in the gas", "Ions by the loss of CO from MBr2(CO), in the gas", "Ions by the loss of CO from Fe(CO)X2, in the gas", "Ions by the loss of CO from FeBrₙ(CO), in the gas", "Ions by the loss of CO from FeBr2(CO)ₙ, in the gas"], "method": {"program": "PySCF 2.15.1, with density fitting. Our own code converges most of its orbitals, by direct minimisation, moves the atoms, and does some of its sums in a faster order.", "structures": "Relaxed in ωB97X-D3(BJ) and def2-TZVP (def2-SVP on C and H past 12 atoms), with core potentials beyond Kr, and with diffuse s and p functions for an anion. Differences of its forces gave the harmonic vibrations. Hirshfeld's charges and spins rest on spherical, spin-restricted Hartree–Fock atoms in their ground configurations, with fractional fillings.", "search": "A neutral's shapes, conformers and spins were searched with the learned potential OrbMol-v2, and then with DFT. Each ion was relaxed in its likely spins, first in def2-SVP, from the neutral's structure, from forms that the potential proposed and, with up to 8 atoms, from stretched and bent ones. It's the lowest form that any start reached, even if its bonds changed. Other isomers weren't searched for, and may lie lower.", "energies": "Differences of single points on those structures, with all electrons and scalar relativity (X2C), in x2c-TZVPPall with diffuse s, p and d functions (on H, x2c-TZVPall with a diffuse s). Each electronic state is the lowest found in ωB97X-D3(BJ), and the other methods start from it. Open shells are unrestricted, and so is a singlet where that was found to lower it. The main method is ωB97M-V, whose VV10 term is added after convergence, and B2GP-PLYP is a double hybrid. Each species has the spin that is lowest in ωB97M-V, unless all three other functionals put another lower. PBE0, and r²SCAN more so, tend to spread a hole or an extra electron too widely, which makes such ions too stable. An anion counts only if it holds its electron, in ωB97M-V and at its own structure, since the energy of one that doesn't depends on the basis.", "CCSD(T)": "On BHandHLYP's determinant of the same state, in x2c-QZVPPall with diffuse s to f functions (on H, x2c-TZVPPall with diffuse s and p). The empty orbitals are cut to the natural ones with fillings over about 10⁻⁴, and MP2 adds the rest. The valence is correlated, with the outer core of groups 1 to 12 and the filled d shell of groups 13 and 14. It isn't extrapolated to a complete basis.", "shared_terms": "Every method's value includes the same spin–orbit shift, from two-component X2C with Boettger's screening, in a split-valence basis, with 30% exact and 70% non-collinear Slater exchange, whose spin part is scaled where a transition metal's spin would otherwise change. In tests that scaling itself lowered a state by up to 0.14 eV (2% of an ionisation energy), and which states had it isn't recorded. The shift can also miss much of a degenerate level's lowering, which matters most in small radicals of heavy metals. Adiabatic values and thresholds are for 0 K, with the same unscaled zero-point energies. Vertical ones have none. An affinity is positive where the anion lies below the neutral.", "neutrals_whose_search_was_refined_in_PBE0-D3(BJ)_in_dft": ["FeBr2", "CO"]}, "checks_against_measurements": ["On 24 measured vertical ionisation energies of transition metals' compounds (d⁰ and d¹⁰ halides and oxides, metallocenes and two carbonyls), ωB97M-V is off by a mean of 0.22 eV (2.3%), which passes the limit of 5% that was set beforehand, as do its trends. It had no case like this one, so this counts as unchecked.", "On 23 measured adiabatic ionisation energies of transition metals' compounds (small oxides, carbonyls, Cp compounds and three monofluorides), ωB97M-V is off by a mean of 0.22 eV (2.9%), which passes the limit of 5% that was set beforehand, as do its trends. It had no case like this one, so this counts as unchecked.", "On 36 measured adiabatic electron affinities of transition metals' compounds (mostly oxides and carbonyls, with only two halides), ωB97M-V is off by a mean of 0.20 eV (9.8%), which passes the limit of 12% that was set beforehand, as do its trends. It had no case like this one, so this counts as unchecked.", "On 14 measured vertical detachment energies (two thirds of them of metal halides' closed-shell anions), ωB97M-V is off by a mean of 0.13 eV (2.7%), but that is too few to judge. It gave no value for 1 more. Its mean signed error is -2.0%, and its largest is 0.22 eV. Its differences between related molecules are 17% off, and 5 of the 5 that are clearly not zero have the right sign. The other methods' mean errors are PBE0-D3(BJ) 11.1% on 14, r²SCAN-D4 15.0% on 14, B2GP-PLYP-D3(BJ) 5.4% on 14, CCSD(T) 1.2% on 14.", "On 16 measured thresholds of dissociative ionisation (of halomethanes, three hydrides and three carbonyls), ωB97M-V is off by a mean of 0.25 eV (2.1%), which passes the limit of 3% that was set beforehand, as do its trends. It had no case like this one, so this counts as unchecked.", "Vertical affinities and the other thresholds have no check of their own."], "check_of_the_search": "120 of these molecules, of up to 25 atoms, were drawn at random and calculated again from other starts, with twice the search. Of 63 main-group ones, 59 kept their ionisation energies and adiabatic affinity within 0.05 eV (about 0.5% of an ionisation energy), and in 1 a value changed by over 0.2 eV or only one search found the ion. Of 57 with a transition metal, 54 kept their ionisation energies and adiabatic affinity within 0.05 eV (about 0.5% of an ionisation energy), and in none a value changed by over 0.2 eV or only one search found the ion.", "check_in_a_second_code": "Psi4 1.11 repeated ωB97M-V's single points for 56 small molecules drawn at random, from its own first guess and with no search for the electronic state. Of 99 adiabatic ionisation energies and affinities, 88 agree within 0.02 eV (about 0.2% of an ionisation energy, or 1% of an affinity), and 9 differ by over 0.1 eV. In 8 of those Psi4's total energies are the higher, as they would be if it stopped in a higher state. The median difference is 0.3 meV. ", "doubts": ["Some of these results are doubtful; see the notes after them."], "ionisation": {"vertical_ionisation_energy": {"eV": {"ωB97M-V": 9.65, "PBE0-D3(BJ)": 9.3, "r²SCAN-D4": 8.99, "B2GP-PLYP-D3(BJ)": 9.43, "CCSD(T)": 9.3}, "agreement": "They agree on its sign, and span 0.66 eV (7% of ωB97M-V's).", "of_which_eV": {"spin–orbit": -0.01}}, "adiabatic_ionisation_energy": {"eV": {"ωB97M-V": 9.43, "PBE0-D3(BJ)": 9.14, "r²SCAN-D4": 8.84, "B2GP-PLYP-D3(BJ)": 9.22, "CCSD(T)": 9.12}, "agreement": "They agree on its sign, and span 0.59 eV (6% of ωB97M-V's).", "of_which_eV": {"zero-point": 0.01, "spin–orbit": -0.01}}, "the_ion's_relaxation_from_the_neutral's_structure_in_ωB97M-V_eV": -0.24, "the_orbital_that_is_emptied_in_ωB97M-V": {"percent_on": {"Fe 3d": 94}, "rms_radius_Å": 0.9, "without_that_electron_it_is_a": "sextet"}}, "attachment": {"vertical_electron_affinity": {"eV": {"ωB97M-V": 1.84, "PBE0-D3(BJ)": 1.78, "r²SCAN-D4": 1.99, "B2GP-PLYP-D3(BJ)": 1.18, "CCSD(T)": 1.58}, "agreement": "They agree on its sign, and span 0.81 eV (44% of ωB97M-V's).", "of_which_eV": {"spin–orbit": 0.0}}, "adiabatic_electron_affinity": {"eV": {"ωB97M-V": 2.45, "PBE0-D3(BJ)": 2.61, "r²SCAN-D4": 2.93, "B2GP-PLYP-D3(BJ)": 2.73, "CCSD(T)": 2.59}, "agreement": "They agree on its sign, and span 0.48 eV (20% of ωB97M-V's).", "of_which_eV": {"zero-point": 0.0, "spin–orbit": 0.0}}, "anion's_vertical_detachment_energy": {"eV": {"ωB97M-V": 3.16, "PBE0-D3(BJ)": 3.14, "r²SCAN-D4": 3.15, "B2GP-PLYP-D3(BJ)": 3.36, "CCSD(T)": 3.17}, "agreement": "They agree on its sign, and span 0.22 eV (7% of ωB97M-V's).", "of_which_eV": {"spin–orbit": -0.01}}, "the_ion's_relaxation_from_the_neutral's_structure_in_ωB97M-V_eV": -0.62, "the_extra_electron's_orbital_in_the_relaxed_anion_in_ωB97M-V": {"percent_on": {"Fe 3d": 59, "C 2p": 16, "Br 4p": 12, "O 2p": 10}, "rms_radius_Å": 1.7, "without_that_electron_it_is_a": "quintet"}}, "breaking": {"a_threshold_is": "The least energy that an electron has to bring, for two parts at rest in their lowest forms. An ion can appear later than that, since no barrier or rate of breaking is calculated, and attachment happens only at the molecule's resonances, which aren't calculated either. A negative threshold means that the step gives out energy. To break a bond into neutrals or an ion pair, an electron usually has to excite the molecule first, which can take several eV more than the energy given. Only the breaks that are listed were calculated, and another, such as one within a ligand or the loss of H2 or HX, may need less.", "breaks": [{"parts": [{"species": "FeBr(CO)", "name": "bromo(carbonyl)iron", "spins": {"FeBr(CO)": "quartet", "FeBr(CO)⁺": "quintet", "FeBr(CO)⁻": "triplet"}, "in_ωB97M-V_eV": {"adiabatic ionisation energy": 8.02, "adiabatic electron affinity": 1.44}}, {"species": "Br", "name": "bromine atom", "spins": {"Br": "doublet", "Br⁺": "triplet", "Br⁻": "singlet"}, "in_ωB97M-V_eV": {"adiabatic ionisation energy": 11.71, "adiabatic electron affinity": 3.23}}], "thresholds": [{"bond dissociation energy at 0 K": "FeBr2(CO) → FeBr(CO) + Br", "eV": {"ωB97M-V": 3.02, "PBE0-D3(BJ)": 2.92, "r²SCAN-D4": 2.8, "B2GP-PLYP-D3(BJ)": 2.68, "CCSD(T)": 3.0}, "agreement": "They agree on its sign, and span 0.34 eV (11% of ωB97M-V's).", "of_which_eV": {"zero-point": -0.01, "spin–orbit": -0.15}}, {"dissociative ionisation": "e⁻ + FeBr2(CO) → FeBr(CO)⁺ + Br + 2 e⁻", "eV": {"ωB97M-V": 11.03, "PBE0-D3(BJ)": 11.11, "r²SCAN-D4": 11.32, "B2GP-PLYP-D3(BJ)": 11.04, "CCSD(T)": 11.1}, "agreement": "They agree on its sign, and span 0.29 eV (3% of ωB97M-V's).", "of_which_eV": {"zero-point": -0.01, "spin–orbit": -0.16}, "dissociation_energy_of_FeBr2(CO)⁺_into_these_in_ωB97M-V_eV": 1.6}, {"dissociative ionisation": "e⁻ + FeBr2(CO) → FeBr(CO) + Br⁺ + 2 e⁻", "eV": {"ωB97M-V": 14.73, "PBE0-D3(BJ)": 14.67, "r²SCAN-D4": 14.61, "B2GP-PLYP-D3(BJ)": 14.35, "CCSD(T)": 14.67}, "agreement": "They agree on its sign, and span 0.38 eV (3% of ωB97M-V's).", "of_which_eV": {"zero-point": -0.01, "spin–orbit": -0.2}, "dissociation_energy_of_FeBr2(CO)⁺_into_these_in_ωB97M-V_eV": 5.3}, {"dissociative attachment": "e⁻ + FeBr2(CO) → FeBr(CO)⁻ + Br", "eV": {"ωB97M-V": 1.57, "PBE0-D3(BJ)": 1.54, "r²SCAN-D4": 1.31, "B2GP-PLYP-D3(BJ)": 1.66, "CCSD(T)": 1.3}, "agreement": "They agree on its sign, and span 0.36 eV (23% of ωB97M-V's).", "of_which_eV": {"zero-point": 0.0, "spin–orbit": -0.15}, "dissociation_energy_of_FeBr2(CO)⁻_into_these_in_ωB97M-V_eV": 4.03}, {"dissociative attachment": "e⁻ + FeBr2(CO) → FeBr(CO) + Br⁻", "eV": {"ωB97M-V": -0.21, "PBE0-D3(BJ)": -0.34, "r²SCAN-D4": -0.53, "B2GP-PLYP-D3(BJ)": -0.56, "CCSD(T)": -0.26}, "agreement": "They agree on its sign, and span 0.35 eV (167% of ωB97M-V's).", "of_which_eV": {"zero-point": -0.01, "spin–orbit": 0.01}, "dissociation_energy_of_FeBr2(CO)⁻_into_these_in_ωB97M-V_eV": 2.24}, {"ion pair": "e⁻ + FeBr2(CO) → FeBr(CO)⁺ + Br⁻ + e⁻", "eV": {"ωB97M-V": 7.8, "PBE0-D3(BJ)": 7.85, "r²SCAN-D4": 8.0, "B2GP-PLYP-D3(BJ)": 7.81, "CCSD(T)": 7.84}, "agreement": "They agree on its sign, and span 0.20 eV (3% of ωB97M-V's).", "of_which_eV": {"zero-point": -0.01, "spin–orbit": 0.0}}]}, {"parts": [{"species": "FeBr2", "name": "iron dibromide", "spins": {"FeBr2": "quintet", "FeBr2⁺": "sextet", "FeBr2⁻": "quartet"}, "in_ωB97M-V_eV": {"adiabatic ionisation energy": 10.03, "adiabatic electron affinity": 2.27}}, {"species": "CO", "name": "carbon monoxide", "spins": {"CO": "singlet", "CO⁺": "doublet"}, "in_ωB97M-V_eV": {"adiabatic ionisation energy": 14.21}, "notes": ["No form of CO⁻ was found that holds its electron and lies less than 1 eV above CO, in ωB97X-D3(BJ) and without zero-point energy."]}], "thresholds": [{"bond dissociation energy at 0 K": "FeBr2(CO) → FeBr2 + CO", "eV": {"ωB97M-V": 0.5, "PBE0-D3(BJ)": 0.61, "r²SCAN-D4": 0.81, "B2GP-PLYP-D3(BJ)": 0.53, "CCSD(T)": 0.55}, "agreement": "They agree on its sign, and span 0.31 eV (62% of ωB97M-V's).", "of_which_eV": {"zero-point": -0.05, "spin–orbit": 0.0}}, {"dissociative ionisation": "e⁻ + FeBr2(CO) → FeBr2⁺ + CO + 2 e⁻", "eV": {"ωB97M-V": 10.52, "PBE0-D3(BJ)": 10.27, "r²SCAN-D4": 10.0, "B2GP-PLYP-D3(BJ)": 10.37, "CCSD(T)": 10.28}, "agreement": "They agree on its sign, and span 0.52 eV (5% of ωB97M-V's).", "of_which_eV": {"zero-point": -0.05, "spin–orbit": -0.01}, "dissociation_energy_of_FeBr2(CO)⁺_into_these_in_ωB97M-V_eV": 1.09}, {"dissociative ionisation": "e⁻ + FeBr2(CO) → FeBr2 + CO⁺ + 2 e⁻", "eV": {"ωB97M-V": 14.71, "PBE0-D3(BJ)": 14.58, "r²SCAN-D4": 14.64, "B2GP-PLYP-D3(BJ)": 14.55, "CCSD(T)": 14.55}, "agreement": "They agree on its sign, and span 0.16 eV (1% of ωB97M-V's).", "of_which_eV": {"zero-point": -0.05, "spin–orbit": 0.0}, "dissociation_energy_of_FeBr2(CO)⁺_into_these_in_ωB97M-V_eV": 5.28}, {"dissociative attachment": "e⁻ + FeBr2(CO) → FeBr2⁻ + CO", "eV": {"ωB97M-V": -1.78, "PBE0-D3(BJ)": -1.43, "r²SCAN-D4": -1.38, "B2GP-PLYP-D3(BJ)": -1.59, "CCSD(T)": -1.55}, "agreement": "They agree on its sign, and span 0.40 eV (22% of ωB97M-V's).", "of_which_eV": {"zero-point": -0.06, "spin–orbit": 0.0}, "dissociation_energy_of_FeBr2(CO)⁻_into_these_in_ωB97M-V_eV": 0.67}, {"ion pair": "e⁻ + FeBr2(CO) → FeBr2⁻ + CO⁺ + e⁻", "eV": {"ωB97M-V": 12.44, "PBE0-D3(BJ)": 12.55, "r²SCAN-D4": 12.46, "B2GP-PLYP-D3(BJ)": 12.44, "CCSD(T)": 12.45}, "agreement": "They agree on its sign, and span 0.11 eV (1% of ωB97M-V's).", "of_which_eV": {"zero-point": -0.05, "spin–orbit": 0.0}}]}], "notes": ["In ωB97M-V the lowest dissociative ionisation here is e⁻ + FeBr2(CO) → FeBr2⁺ + CO + 2 e⁻, at 10.52 eV. It's the lowest in the other methods too.", "In ωB97M-V the lowest dissociative attachment here is e⁻ + FeBr2(CO) → FeBr2⁻ + CO, at -1.78 eV. It's the lowest in the other methods too."]}, "structures": [{"species": "FeBr2(CO)", "spin": "quintet", "⟨S²⟩_in_ωB97M-V": 6.02, "spins_relaxed": ["singlet", "triplet", "quintet"], "starts_relaxed": {"by the learned potential": 46, "by DFT": 17}, "in_ωB97X-D3(BJ)": {"parts": [{"part": "Fe", "count": 1, "Hirshfeld_charge_e": 0.34, "Hirshfeld_spin": 3.61}, {"part": "Br", "count": 2, "distances_Å": {"Fe–Br": 2.301}, "Hirshfeld_charge_e": -0.25, "Hirshfeld_spin": 0.17}, {"part": "CO", "count": 1, "distances_Å": {"Fe–C": 2.155}, "Hirshfeld_charge_e": 0.17, "Hirshfeld_spin": 0.04}], "angles_degrees": {"Br–Fe–Br": [153], "Br–Fe–C": [103]}, "zero_point_energy_eV": 0.237, "harmonic_wavenumbers_cm⁻¹": "38 62 64 204 232 247 296 385 2289", "atoms_Å": "Fe 0.000 0.000 0.000; Br 1.735 -0.059 -1.510; Br -1.847 -0.888 1.044; C 0.231 1.922 0.947; O 0.348 2.924 1.434"}}, {"species": "FeBr2(CO)⁺", "spin": "sextet", "⟨S²⟩_in_ωB97M-V": 8.77, "spins_relaxed": ["doublet", "quartet", "sextet"], "electronic_energies_of_other_low_spins_over_this_one_eV": {"quartet": {"ωB97M-V": 0.34, "PBE0-D3(BJ)": 0.48, "r²SCAN-D4": 0.77, "B2GP-PLYP-D3(BJ)": 0.54, "note": "This is a mixture of spins (⟨S²⟩ is 4.57 in ωB97M-V), so the pure quartet's gap may differ much."}}, "starts_relaxed": {"by the learned potential": 40, "by DFT": 16}, "in_ωB97X-D3(BJ)": {"parts": [{"part": "Fe", "count": 1, "Hirshfeld_charge_e": 0.56, "Hirshfeld_spin": 3.95}, {"part": "Br", "count": 2, "distances_Å": {"Fe–Br": 2.2}, "Hirshfeld_charge_e": 0.07, "Hirshfeld_spin": 0.49}, {"part": "CO", "count": 1, "distances_Å": {"Fe–C": 2.222}, "Hirshfeld_charge_e": 0.29, "Hirshfeld_spin": 0.07}], "angles_degrees": {"Br–Fe–Br": [130], "Br–Fe–C": [115]}, "zero_point_energy_eV": 0.25, "harmonic_wavenumbers_cm⁻¹": "31 44 60 229 244 286 333 444 2366", "atoms_Å": "Fe 0.000 0.000 0.000; Br 1.507 -0.171 -1.594; Br -1.946 -1.003 0.219; C 0.518 1.399 1.647; O 0.774 2.099 2.473"}}, {"species": "FeBr2(CO)⁻", "spin": "quartet", "⟨S²⟩_in_ωB97M-V": 3.91, "spins_relaxed": ["doublet", "quartet", "sextet"], "starts_relaxed": {"by the learned potential": 54, "by DFT": 11}, "in_ωB97X-D3(BJ)": {"parts": [{"part": "Fe", "count": 1, "Hirshfeld_charge_e": 0.11, "Hirshfeld_spin": 3.08}, {"part": "Br", "count": 2, "distances_Å": {"Fe–Br": 2.421}, "Hirshfeld_charge_e": -0.45, "Hirshfeld_spin": 0.08}, {"part": "CO", "count": 1, "distances_Å": {"Fe–C": 1.813}, "Hirshfeld_charge_e": -0.21, "Hirshfeld_spin": -0.24}], "angles_degrees": {"Br–Fe–Br": [126], "Br–Fe–C": [117]}, "zero_point_energy_eV": 0.241, "harmonic_wavenumbers_cm⁻¹": "46 62 71 195 264 343 381 501 2032", "atoms_Å": "Fe 0.000 0.000 0.000; Br 1.762 -0.724 -1.494; Br -2.014 -1.236 0.521; C 0.208 1.617 0.793; O 0.343 2.647 1.299"}}], "notes_on_the_results": {"doubts": ["ωB97M-V is 0.35 eV from CCSD(T) for the vertical ionisation energy, so the main value is unsure.", "The double hybrid lies 0.61 eV outside the other functionals' range for the vertical electron affinity. Either side may be wrong, as where one determinant describes a species badly.", "In the reference determinant of CCSD(T), FeBr2(CO)⁻ is a mixture of spins (⟨S²⟩ is 4.11, against 3.75 for a pure quartet), which makes CCSD(T) and B2GP-PLYP-D3(BJ) less sure.", "In ωB97M-V, FeBr(CO)⁻ is a mixture of spins (⟨S²⟩ is 2.44, against 2.00 for a pure triplet), and no energy is corrected for that.", "In the reference determinant of B2GP-PLYP-D3(BJ), FeBr2⁻ is a mixture of spins (⟨S²⟩ is 4.11, against 3.75 for a pure quartet), which makes B2GP-PLYP-D3(BJ) less sure.", "In the reference determinant of CCSD(T), FeBr2(CO)⁻ at the neutral's structure is a mixture of spins (⟨S²⟩ is 4.39, against 3.75 for a pure quartet), which makes CCSD(T) and B2GP-PLYP-D3(BJ) less sure.", "In B2GP-PLYP-D3(BJ), FeBr2(CO)⁻ at the neutral's structure slid away from the electronic state that it started in."]}, "run_times": ["search over shapes, conformers and spins, with the learned potential OrbMol-v2, 2 runs (4 to 5 atoms): 25 to 28 s each on 4 vCPUs (AMD EPYC).", "ωB97X-D3(BJ) relaxations of a neutral species, with its vibrations, and its single points in four functionals and with spin–orbit coupling, and its ions at that structure, its Hartree–Fock orbitals and its dipole in small fields, in PySCF, 5 runs (1 to 5 atoms): 18 to 3,394 s each on 4 vCPUs (AMD EPYC).", "CCSD(T) in a quadruple-zeta basis, in PySCF, 12 runs (4 to 5 atoms): 189 to 2,395 s each on 16 vCPUs (AMD EPYC, Intel Xeon).", "search over the ions' shapes, conformers and spins, with the learned potential OrbMol-v2, 3 runs (3 to 5 atoms): 19 to 36 s each on 4 vCPUs (AMD EPYC).", "ωB97X-D3(BJ) relaxations of a cation, with its vibrations, and its single points in four functionals and with spin–orbit coupling, in PySCF, 5 runs (1 to 5 atoms): 17 to 3,879 s each on 4 vCPUs (AMD EPYC, Intel Xeon).", "ωB97X-D3(BJ) relaxations of an anion, with its vibrations, and its single points in four functionals and with spin–orbit coupling, in PySCF, 4 runs (1 to 5 atoms): 22 to 3,116 s each on 4 vCPUs (AMD EPYC).", "CCSD(T) in a quadruple-zeta basis, in PySCF, 5 runs (1 to 2 atoms): 7 to 16 s each on 4 vCPUs (AMD EPYC).", "CCSD(T) in a quadruple-zeta basis, in PySCF, 6 runs (3 atoms): 299 to 679 s each on 8 vCPUs (AMD EPYC, Intel Xeon).", "ωB97X-D3(BJ) relaxations of an anion, in PySCF (2 atoms): 14 s on 4 vCPUs (AMD EPYC)."]}